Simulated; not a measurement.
{"formula": "WGe2", "space_group": "Pnma", "property": "dilute substitutional solute", "of": {"solute": "As"}, "method": {"name": "r²SCAN supercell, relaxed in a fixed cell and corrected for its strain", "program": "dft", "known_error": "In pure non-magnetic metals, plain r²SCAN missed 22 measured heats of solution by 0.13 eV on average and up to 0.5, 32 changes of volume by 0.6 Å³ and up to 3.8, with transition metals' the worst, and 18 bindings with a vacancy by 0.07 eV and up to 0.2, and all three heats at saturation were 0.3 to 0.7 eV too high; no compound was checked."}, "notes": ["One atom of As took the place of one of Ge or W in a supercell of 48 atoms that repeats every 9.4 Å, and the atoms were relaxed in the fixed cell. Each of three unlike sites was calculated.", "An element's sites are numbered in the order in which the structure lists them.", "The values leave out spin–orbit coupling."], "caution": "Some of these results are doubtful; see the notes after them.", "values": {"replaces": "Ge", "site": ["Ge", "4c", 0.0645, 0.25, 0.8685], "heat_of_solution_from_its_element_eV": 0.12, "chemical_potential_of_the_replaced_atom_for_that_heat_from_its_element_eV": 0.0, "heat_of_solution_at_saturation_eV": 0.28, "change_of_volume_Å3_per_solute_atom": 0.6}, "structure": {"cell": {"a": 6.377, "b": 3.466, "c": 8.539}, "sites": [["W", "4c", 0.2486, 0.25, 0.1706], ["Ge", "4c", 0.0645, 0.25, 0.8685], ["Ge", "4c", 0.1337, 0.25, 0.4598]], "relaxed_in": "r²SCAN", "starting_structure": "a calculated one from the Materials Project"}, "ground_state": {"method": "r²SCAN", "program": "dft", "energy_above_hull_meV_per_atom": 69, "magnetic_order": "none"}, "notes_on_the_results": {"notes": ["Its heat of solution on Ge1 is 0.12 eV, counted from black As (space group Cmce, not its usual form). By these energies the host lies above a mixture of other phases, and so can't grow in equilibrium. The conditions that those would set stand in for its growth, with a chemical potential, counted from the element at 0 K, of 0.00 eV for Ge. The heat would be 0.21 eV on Ge2 and 3.63 eV on W. At saturation the heat on Ge1 is 0.28 eV, with chemical potentials, counted from the elements at 0 K, of −0.16 eV for As and 0.00 eV for Ge, in equilibrium with elemental Ge, elemental W and solid W₂As₃ from the Materials Project. The higher the heat at saturation, the less dissolves. The host lies 69 meV per atom above its competing phases of other formulas, and is taken as level with them for the chemical potentials, which is a convention: setting them by the host and some of those phases could move a heat by many times that much.", "With the As on Ge1, relaxing moves the nearest atoms: 5 W by 0.02 Å inwards on average; 5 Ge by 0.03 Å outwards on average. The As stays on the site, and as nearest neighbours has 5 W at 2.65 to 2.79 Å and 5 Ge at 2.74 to 3.13 Å. By the cell's stress and the host's bulk modulus, each atom of As would swell the crystal by 0.6 Å³, or 4% of a mean atom's volume. This state has no moments, and no run started with one on the solute.", "On Ge2 the As would change the volume by +0.6 Å³, and has 4 Ge at 2.56 to 2.76 Å and 4 W at 2.57 to 2.66 Å. On W it would change the volume by +10.9 Å³, ends 0.59 Å off the site, and has 7 Ge at 2.38 to 2.84 Å.", "No site between the atoms was calculated. Each cell was relaxed again after the As had been pushed 0.3 Å off its place, so that no symmetry could hold it. That lowered the cell's energy by 0.04 eV for the lone As on W, and the results above are for that form. A lower form may still have been missed. Zero-point motion and the entropy of vibrations are left out.", "The remaining notes are on the crystal's structure and ground state.", "Learned potentials relaxed some other structures of this formula and put them higher, and DFT didn't calculate them, so one may still be lower."]}, "run_times": {"this_property": ["Choice of a supercell: 2 s on 16 vCPUs (AMD EPYC).", "r²SCAN single point (12 atoms, 864 k-points): 17 s on 16 vCPUs (AMD EPYC).", "r²SCAN single point, 10 runs: from 13 s (12 atoms, 864 k-points) to 4.1 min (48 atoms, 6×6×6 k-mesh) on 16 vCPUs (AMD EPYC), summing to 15 min.", "r²SCAN relaxation in a fixed cell, 10 runs (48 atoms, 3×3×3 k-mesh): from 37 s (4 steps) to 1.7 min (9 steps) on 16 vCPUs (AMD EPYC), summing to 9.4 min.", "Together these used 6.5 vCPU-hours.", "Its runs, timed or not, include those on the perfect crystal, but not any shared ones behind its elements' energies and its competing phases."]}}